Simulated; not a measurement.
{"formula": "YMgInS4", "space_group": "Imma", "property": "spin–orbit splittings at the band edges", "method": {"name": "r²SCAN with spin–orbit coupling", "program": "dft", "known_error": "In our tests on 11 semiconductors with no atom heavier than tellurium, r²SCAN's split-off energies were typically 5% under the measured ones (in Carrier and Wei, arXiv:cond-mat/0403409), while its gaps are usually too narrow, and its spin splittings have had only one test against measurement (Sakano et al., arXiv:1205.3005)."}, "notes": ["The bands, and so the gap, were made self-consistent with spin–orbit coupling, with no atom moved.", "The crystal has an inversion, which with time reversal keeps every level twofold, so no band's spins are split.", "The remaining notes are on the crystal's structure and ground state.", "The gap in r²SCAN is typically 20 to 30% too narrow, by our tests."], "values": {"r²SCAN_gap_without_the_coupling_eV": 1.2, "r²SCAN_gap_with_the_coupling_eV": 1.17, "valence_top_at": "Γ", "conduction_bottom_at": "Γ", "valence_split_off_energy_eV": 0.088, "valence_spin_splitting_meV": 0, "valence_spin_splitting_coefficient_α_eV_Å": 0, "conduction_spin_splitting_meV": 0, "conduction_spin_splitting_coefficient_α_eV_Å": 0}, "structure": {"cell": {"a": 7.718, "b": 7.772, "c": 10.917}, "sites": [["Y", "4a", 0, 0, 0], ["Mg", "4c", 0.25, 0.25, 0.25], ["In", "4e", 0, 0.25, 0.6317], ["S", "8h", 0, 0.0213, 0.2485], ["S", "8i", 0.2446, 0.25, 0.0089]], "relaxed_in": "r²SCAN", "starting_structure": "a calculated one from the Alexandria database"}, "ground_state": {"method": "r²SCAN", "program": "dft", "energy_above_hull_meV_per_atom": 28, "magnetic_order": "none"}, "notes_on_the_results": {"notes": ["Without the coupling, the valence edge at Γ has three levels within 87 meV. With it, the second pair of levels there lies 35 meV lower than the first, and the third 134 meV lower. That fits one threefold level which the crystal field has split, with a split-off energy of 88 meV, though the levels' orbitals weren't examined.", "Without the coupling, the conduction edge isn't a threefold level that lies clear of the other bands, so it gets no split-off energy."]}, "run_times": {"this_property": ["r²SCAN+SOC single point with band energies (14 atoms, 3×3×3 k-mesh, with a search for the band edges over many further k-points): 15 s on 16 vCPUs (AMD EPYC)."]}}